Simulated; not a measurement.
{"formula": "Zr2Se2S", "space_group": "Immm", "property": "band gap", "method": {"name": "HSE06, without phonons or spin–orbit coupling", "program": "dft", "known_error": "In our tests HSE06 closed several narrow gaps, of up to 0.3 eV, and an optical one of 0.75 eV. A zero can also be false where the real crystal has a lower symmetry."}, "notes": ["The calculation keeps the crystal's symmetry, so it could miss a gap that needs orbitals or charges to order, or atoms to pair."], "structure": {"cell": {"a": 3.695, "b": 5.389, "c": 11.14}, "sites": [["Zr", "4i", 0, 0, 0.1577], ["Se", "4j", 0.5, 0, 0.3418], ["S", "2b", 0, 0.5, 0.5]], "relaxed_in": "r²SCAN", "starting_structure": "a calculated one from the Alexandria database"}, "values": {"band_gap_eV": 0.0}, "ground_state": {"method": "r²SCAN", "program": "dft", "energy_above_hull_meV_per_atom": 41, "band_gap_eV": 0.0, "magnetic_order": "none"}, "run_times": {"this_property": ["HSE06 single point with band energies (5 atoms, 135 k-points, bands at 8 k-points): 21 s on 16 vCPUs (Intel Xeon)."]}}